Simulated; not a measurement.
{"formula": "CdSc2S4", "space_group": "Fd-3m", "property": "relaxed structure and ground state", "method": {"name": "PBEsol", "program": "VASP 6.6.1", "in_general": "The crystal is relaxed with density functional theory in VASP, a plane-wave PAW code, using PBEsol, a GGA functional, with spin. DFT starts from a learned potential's guess (PET-MAD or PET-OMat) where that lies near the starting structure, and from the starting structure too where the guess goes far. A few collinear magnetic orders are tried wherever a moment survives, and the relaxation keeps the starting symmetry unless such an order lowers it. All this is at 0 K, for perfectly ordered crystals, without zero-point energy, spin–orbit coupling, a Hubbard U or long-range dispersion forces. VASP gives the energies, forces and stresses, and our own optimiser moves the atoms and the cell, with the stress corrected for the finite cutoff."}, "structure": {"origin_choice": 2, "cell": {"a": 10.668}, "sites": [["Cd", "8a", 0.125, 0.125, 0.125], ["Sc", "16d", 0.5, 0.5, 0.5], ["S", "32e", 0.2601, 0.2601, 0.2601]], "relaxed_in": "PBEsol", "starting_structure": "a calculated one from the Materials Project", "before_relaxation": {"space_group": "Fd-3m", "origin_choice": 2, "cell": {"a": 10.79}, "sites": [["Cd", "8a", 0.125, 0.125, 0.125], ["Sc", "16d", 0.5, 0.5, 0.5], ["S", "32e", 0.2603, 0.2603, 0.2603]]}}, "values": {"volume_Å3_per_atom": 21.68, "density_g_per_cm3": 3.62, "formation_energy_eV_per_atom": -1.598, "band_gap_eV": 0.79, "least_direct_gap_eV": 0.79, "magnetic_order": "none"}, "notes_on_the_results": {"notes": ["Relaxed CdSc₂S₄: space group Fd-3m, 14 atoms in the primitive cell, 21.68 Å³ per atom, 3.62 g/cm³", "Neighbours: Cd has 4 S at 2.50 Å [CdS₄ tetrahedron]. Sc has 6 S at 2.56 Å [ScS₆ octahedron, angles 85 to 95°]. S has 1 Cd at 2.50 Å and 3 Sc at 2.56 Å. The shortest Sc–Sc distance is 3.77 Å.", "Formation energy: −1.598 eV per atom, from hcp Cd (space group P6_3/mmc), hcp Sc (space group P6_3/mmc) and orthorhombic S₈ (space group Fddd).", "Magnetism: no moments survive from a start with parallel spins.", "Band gap (PBEsol): 0.79 eV, direct, at Γ."]}, "run_times": {"this_calculation": ["VASP, PBEsol single point, 2 runs (14 atoms): 29 s (16 k-points, spin-polarised, light settings) and 36 s (4×4×4 k-mesh) on 16 vCPUs (Intel Xeon).", "The learned potential PET-OMat, finite-difference Hessian to precondition DFT's relaxation (14 atoms): 13 s on 4 vCPUs (AMD EPYC).", "VASP, PBEsol relaxation (14 atoms, 3×3×3 k-mesh, 3 steps): 54 s on 16 vCPUs (AMD EPYC).", "VASP, PBEsol single point with band energies (14 atoms, 4×4×4 k-mesh, bands at 34 k-points): 1.7 min on 16 vCPUs (Intel Xeon).", "Together these used 60 vCPU-minutes."]}}